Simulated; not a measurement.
{"subject": "Diffusion of one Nb adatom at a close-packed step of Ta(110)", "series": ["Adatoms at a close-packed step of Ta(110), in which the adatom changes", "Nb adatoms at a close-packed step of metals' bcc (110) faces, in which the substrate's metal changes"], "substrate": "The cell has Ta₈₀ and one adatom, in 11.37 × 12.28 Å at 90°, and is 25.1 Å high. It was cut from the bcc crystal (a = 3.281 Å in PBEsol), with close-packed rows along x, and its lowest 40 atoms are held. The slab is the vicinal (5 4 1) face, whose straight steps have no kinks and lie only four or five rows apart. The clean slab was relaxed in each semilocal method, also from one random shake, which found nothing lower by over 0.02 eV. No other reconstruction was tried, whatever the real face does.", "method": {"PBEsol": "Plane-wave PAW in the DFT code, with a cutoff of 420 eV (the middle of a smooth one), 3 × 3 k-points centred on Γ, Gaussian smearing of 0.15 eV extrapolated to zero, and a dipole correction. Spin is collinear, with a free moment. Each site and saddle is converged to 0.03 eV/Å on DFT's own forces, and each saddle's DFT curvature along its path is negative or nearly zero, unless a doubt says otherwise. Forces had an SCF tolerance of 1e-6 eV an atom, which is looser than the default. Each energy had the default, and the program's search for lower electronic states. In a magnetic slab that search keeps the order of the slab's moments.", "r²SCAN+rVV10": "Converged in the same way at its own lattice constant (+0.4%), with a cutoff of 450 eV. Its points began at PBEsol's, and it had no search of its own for other sites or paths.", "RPBE": "Converged in the same way at its own lattice constant (+1.8%), with a cutoff of 420 eV. Its points began at PBEsol's, and it had no search of its own for other sites or paths.", "search": "The learned potential PET-MAD-S v1.6.0 and then PET-OMAD-S v1.0.0, corrected to this case's 38 PBEsol points, proposed the structures. From 26 unlike places it found 4 sites and traced 3 paths between sites, and 1 exchange with one surface atom, of which DFT followed the lowest if it came within about 0.6 eV of the hops. Every energy here is DFT's, but which sites a saddle joins, and the stability of each point in other directions, rest on that corrected potential.", "left_out": "The energies have no zero-point or thermal part, and no spin–orbit coupling. The cell is neutral, and the surface has no defects but those named."}, "known_errors": ["Against 5 measured barriers along steps, r²SCAN+rVV10's median error is 35% (0.27 eV), and against 10 measured Ehrlich–Schwoebel barriers it is 0.15 eV (120% of their mean size), with 0.68 eV the worst. PBEsol's are 39% and 136%, and RPBE's 30% and 98%. Always guessing the median measured value would err by 18% and 0.05 eV (44%), so both miss our marks. It was noticed afterwards that one measured descent probably counts from a trap at the step's brink. Counted so, r²SCAN+rVV10's median error falls to 0.10 eV (85%), which still misses. Real steps have kinks, at which descent can be easier. On flat faces, mostly of metals, r²SCAN+rVV10's barriers have a median error of 26% against 87 measurements, which misses our mark of 20%.", "Against 26 measured adsorption energies of metal atoms, nearly all on metals, r²SCAN+rVV10's median error is 26% (0.53 eV; always guessing the measured median gives 15%), and it binds too strongly in 21. That misses our mark of 10%.", "A harder search from other starts, begun on another potential, was made for 7 random cases of this sort (1 slower one had not ended, and may do worse). It changed none of 27 barriers by over 0.03 eV, and 1 more had a value in only one of the searches. Rearranged structures are only met by chance, and it met one over 0.1 eV below the usual search's lowest in none of those cases.", "In 4 random cases at steps, one more layer with a finer k-mesh and more vacuum changed barriers by a mean of 0.02 eV (4% of their mean size) and at most 0.05 eV, and adsorption energies by a mean of 0.01 eV (1% or less of their mean size) and at most 0.01 eV. It changed one case's Ehrlich–Schwoebel barriers by more, from +0.09 to -0.06 eV by a hop, and from -0.07 to -0.16 by exchange. Wider terraces weren't tried. "], "meanings": "An adsorption energy is from the clean slab and the free atom, and is negative where the atom binds. The terrace's hop runs along the step, between the first and second rows behind the edge's own. A barrier for descending counts from the lowest site at the brink, or from the terrace's if the brink has none. An Ehrlich–Schwoebel barrier is the descent's saddle less that of the terrace's hop. In an exchange the adatom takes the place of an atom of the edge, and pushes it out to the step's foot. Exchange on the terrace and along the foot isn't covered, though on some (100) faces it is the terrace's easier move.", "doubts": ["Some of these results are doubtful; see the notes after them."], "energies_eV": {"barrier for hopping on the terrace": {"PBEsol": 0.403, "r²SCAN+rVV10": 0.374, "RPBE": 0.411}, "barrier for hopping along the step's foot": {"PBEsol": 0.474, "r²SCAN+rVV10": 0.457, "RPBE": 0.463}, "barrier for descending by a hop": {"PBEsol": 1.986, "r²SCAN+rVV10": 1.825, "RPBE": 1.791}, "barrier for descending by exchange": {"PBEsol": 0.394, "r²SCAN+rVV10": 0.389, "RPBE": 0.375}, "adsorption energy at the step's foot": {"PBEsol": -7.6, "r²SCAN+rVV10": -6.819, "RPBE": -6.387}}, "agreement_between_methods": ["The barrier for hopping along the step's foot spans 0.017 eV among these 3 methods, or 4% of their mean size.", "The adsorption energy at the step's foot spans 1.213 eV among these 3 methods, or 17% of their mean size.", "Of descent by a hop and descent by exchange, descent by exchange is lower in PBEsol, r²SCAN+rVV10 and RPBE.", "They agree on the sign of each energy that more than one of them gives."], "rates_per_second": {"about": "At 25, 100, 250 and 400 °C, for crossing one copy of that saddle from the site that its barrier counts from, by transition-state theory with no tunnelling or recrossing. Every method takes PBEsol's prefactors, which treat the adatom alone, on a held slab, as a quantum harmonic oscillator. The prefactors haven't been checked against measurements, and an error of 0.1 eV in a barrier changes a rate 49-fold at 25 °C and 5.6-fold at 400 °C.", "hopping on the terrace": {"prefactor": "2.0e12, 2.0e12, 2.0e12, 2.0e12 (from vibrations of 2.2, 2.9 and 5.9 THz at the site, and 3.1 and 6.1 THz across the saddle)", "PBEsol": "3.0e5, 7.1e6, 2.6e8, 1.9e9", "r²SCAN+rVV10": "9.3e5, 1.7e7, 4.9e8, 3.1e9", "RPBE": "2.2e5, 5.5e6, 2.2e8, 1.6e9", "fastest_over_slowest": "4.2, 3.2, 2.3, 1.9"}, "hopping along the step's foot": {"prefactor": "2.5e12, 2.5e12, 2.5e12, 2.5e12 (from vibrations of 2.5, 3.4 and 5.7 THz at the site, and 3.6 and 5.6 THz across the saddle)", "PBEsol": "2.4e4, 9.8e5, 6.7e7, 7.0e8", "r²SCAN+rVV10": "4.7e4, 1.7e6, 9.8e7, 9.3e8", "RPBE": "3.7e4, 1.4e6, 8.5e7, 8.4e8", "fastest_over_slowest": "1.9, 1.7, 1.5, 1.3"}, "descending by a hop": {"prefactor": "4.1e12, 4.1e12, 4.0e12, 4.0e12 (from vibrations of 2.5, 3.4 and 6.1 THz at the site, and 2.9 and 4.4 THz across the saddle)", "PBEsol": "1.1e-21, 6.1e-15, 3.0e-7, 5.4e-3", "r²SCAN+rVV10": "5.8e-19, 9.2e-13, 1.1e-5, 8.7e-2", "RPBE": "2.2e-18, 2.6e-12, 2.3e-5, 1.6e-1", "fastest_over_slowest": "2.0e3, 4.3e2, 76, 29"}, "descending by exchange": {"prefactor": "2.0e12, 2.0e12, 2.0e12, 2.0e12 (assumed to be that for hopping on the terrace, so these rates may be tenfold off or more)", "PBEsol": "4.3e5, 9.4e6, 3.1e8, 2.2e9", "r²SCAN+rVV10": "5.2e5, 1.1e7, 3.5e8, 2.4e9", "RPBE": "9.0e5, 1.7e7, 4.8e8, 3.1e9", "fastest_over_slowest": "2.1, 1.8, 1.5, 1.4"}}, "sites_and_saddles_in_PBEsol": {"terrace site": {"nearest_neighbours_A": "1 Ta at 2.51, 1 Ta at 2.57, 1 Ta at 2.86, 1 Ta at 2.93", "distance_beyond_the_edge's_row_A": -3.95, "height_over_the_edge's_row_A": 1.9, "most_displaced_atom_of_the_slab": "Ta, by 0.17 Å", "adatom's_Bader_charge_e": -0.05, "adatom's_Hirshfeld_moment_muB": 0.0, "change_in_the_work_function_eV": -0.32, "atoms_around_the_adatom_A": "Nb 0.00 0.00 0.00; Ta 1.00 0.97 -2.10; Ta -0.98 -1.78 -1.56; Ta -1.88 0.94 -1.94; Ta 1.87 -1.71 -1.47; Ta 0.00 -0.81 -4.03"}, "saddle on the terrace": {"energy_over_the_terrace_site_eV": 0.403, "nearest_neighbours_A": "1 Ta at 2.47, 1 Ta at 2.51", "distance_beyond_the_edge's_row_A": -3.89, "height_over_the_edge's_row_A": 1.98, "most_displaced_atom_of_the_slab": "Ta, by 0.25 Å", "adatom's_Bader_charge_e": 0.01, "adatom's_Hirshfeld_moment_muB": 0.0, "change_in_the_work_function_eV": -0.34, "adatom's_rough_share_of_the_motion_along_the_path": 0.93, "atoms_around_the_adatom_A": "Nb 0.00 0.00 0.00; Ta -0.43 1.04 -2.20; Ta 0.56 -1.78 -1.68; Ta -2.24 -1.60 -1.55; Ta 2.36 0.89 -2.00; Ta -3.26 0.98 -2.08; Ta 3.39 -1.69 -1.59"}, "site at the brink": {"energy_over_the_terrace_site_eV": -0.173, "nearest_neighbours_A": "1 Ta at 2.42, 1 Ta at 2.58, 1 Ta at 2.86, 1 Ta at 2.89", "distance_beyond_the_edge's_row_A": -1.1, "height_over_the_edge's_row_A": 1.81, "most_displaced_atom_of_the_slab": "Ta, by 0.22 Å", "adatom's_Bader_charge_e": -0.05, "adatom's_Hirshfeld_moment_muB": 0.0, "change_in_the_work_function_eV": -0.25}, "saddle of the descent by a hop": {"energy_over_the_terrace_site_eV": 1.814, "nearest_neighbours_A": "1 Ta at 2.43, 1 Ta at 2.46", "distance_beyond_the_edge's_row_A": 0.81, "height_over_the_edge's_row_A": 1.64, "most_displaced_atom_of_the_slab": "Ta, by 0.14 Å", "adatom's_Bader_charge_e": 0.09, "adatom's_Hirshfeld_moment_muB": 0.83, "cell's_moment_muB": 0.91, "change_in_the_work_function_eV": -0.29, "adatom's_rough_share_of_the_motion_along_the_path": 0.88, "atoms_around_the_adatom_A": "Nb 0.00 0.00 0.00; Ta 1.49 0.53 -1.84; Ta -1.52 0.52 -1.87; Ta 0.36 3.04 -2.11; Ta 0.34 -1.44 -3.45; Ta -0.50 1.29 -4.14"}, "saddle of the descent by exchange": {"energy_over_the_terrace_site_eV": 0.222, "nearest_neighbours_A": "1 Ta at 2.45, 1 Ta at 2.64, 1 Ta at 2.66, 1 Ta at 2.74", "distance_beyond_the_edge's_row_A": -0.87, "height_over_the_edge's_row_A": 1.34, "most_displaced_atom_of_the_slab": "Ta, by 1.07 Å, with its neighbours 1 Nb at 2.45, 1 Ta at 2.55, 1 Ta at 2.78, 1 Ta at 2.95, 1 Ta at 2.98 Å", "adatom's_Bader_charge_e": -0.11, "adatom's_Hirshfeld_moment_muB": 0.0, "change_in_the_work_function_eV": -0.23, "adatom's_rough_share_of_the_motion_along_the_path": 0.27}, "site at the step's foot": {"nearest_neighbours_A": "1 Ta at 2.56, 1 Ta at 2.70, 1 Ta at 2.73, 1 Ta at 2.85", "distance_beyond_the_edge's_row_A": 2.55, "height_over_the_edge's_row_A": -0.16, "most_displaced_atom_of_the_slab": "Ta, by 0.15 Å", "adatom's_Bader_charge_e": -0.07, "adatom's_Hirshfeld_moment_muB": 0.0, "change_in_the_work_function_eV": -0.06, "atoms_around_the_adatom_A": "Nb 0.00 0.00 0.00; Ta 1.02 0.70 -2.24; Ta -0.80 2.56 -0.25; Ta -0.84 -1.99 -1.67; Ta -1.88 0.66 -2.04; Ta 1.99 2.41 -0.33; Ta 2.00 -1.95 -1.65"}, "saddle along the step's foot": {"energy_over_the_terrace_site_eV": -0.9, "nearest_neighbours_A": "1 Ta at 2.50, 2 Ta at 2.66", "distance_beyond_the_edge's_row_A": 2.6, "height_over_the_edge's_row_A": -0.13, "most_displaced_atom_of_the_slab": "Ta, by 0.20 Å", "adatom's_Bader_charge_e": -0.05, "adatom's_Hirshfeld_moment_muB": 0.0, "change_in_the_work_function_eV": -0.08, "adatom's_rough_share_of_the_motion_along_the_path": 0.89, "atoms_around_the_adatom_A": "Nb 0.00 0.00 0.00; Ta -0.50 0.78 -2.32; Ta 0.54 2.58 -0.32; Ta 0.57 -1.95 -1.72; Ta 2.32 0.69 -2.06; Ta -2.25 -1.89 -1.65; Ta -2.23 2.55 -0.34; Ta -3.33 0.72 -2.13"}}, "clean_surface": {"work_function_eV": {"PBEsol": 4.48, "r²SCAN+rVV10": 4.53, "RPBE": 4.24}, "largest_Hirshfeld_moment_of_an_atom_muB": {"PBEsol": 0.0, "r²SCAN+rVV10": 0.38, "RPBE": 0.0}}, "free_atom": {"moment_muB": {"PBEsol": 5.0, "r²SCAN+rVV10": 5.0, "RPBE": 5.0}, "has_fractional_occupations_in": ["PBEsol"]}, "notes_on_the_results": {"doubts": ["For the site at the step's foot, the program warned in r²SCAN+rVV10 that it couldn't confirm the electronic state as the lowest.", "The clean slab is magnetic in r²SCAN+rVV10 (up to 0.38 μB on an atom), but not in PBEsol and RPBE. That magnetism may be an error of the functional, which its values then carry."]}, "run_times": ["r²SCAN+rVV10 relaxation of a bulk metal in the DFT code (1 atoms): 12 s on 8 vCPUs (AMD EPYC).", "r²SCAN+rVV10 relaxation of a clean slab (80 atoms): 391 s on one H100.", "PBEsol relaxation of a bulk metal in the DFT code (1 atoms): 8 s on 8 vCPUs (AMD EPYC).", "PBEsol relaxation of a clean slab, 2 runs (80 atoms): 20 to 40 s each on one H100.", "search for sites and paths on the learned potential PET-MAD-S v1.6.0 (81 atoms): 287 s on 8 vCPUs (AMD EPYC).", "PBEsol single points that steer the search in the DFT code, 6 runs (81 atoms): 23 to 39 s each on one H100.", "search for sites and paths on the learned potential PET-OMAD-S v1.0.0, corrected to the DFT points so far, 2 runs (81 atoms): 177 to 233 s each on 8 vCPUs (Intel Xeon).", "PBEsol points that settle a minimum, and its search for lower states, in the DFT code, 3 runs (81 atoms): 62 to 78 s each on one H100.", "PBEsol points that settle a saddle, and its search for lower states, in the DFT code, 4 runs (81 atoms): 74 to 105 s each on one H100.", "PBEsol single point of a clean slab, with the search for lower states, in the DFT code (80 atoms): 34 s on one H100.", "PBEsol states of a free atom in the DFT code (1 atoms): 28 s on 8 vCPUs (AMD EPYC).", "PBEsol single points for the adatom's vibrations in the DFT code, 6 runs (81 atoms): 29 to 60 s each on one H100.", "r²SCAN+rVV10 single point of a clean slab, with the search for lower states, in the DFT code (80 atoms): 180 s on one H100.", "r²SCAN+rVV10 states of a free atom in the DFT code (1 atoms): 89 s on 8 vCPUs (AMD EPYC).", "r²SCAN+rVV10 points that settle a minimum, and its search for lower states, in the DFT code, 3 runs (81 atoms): 128 to 328 s each on one H100.", "r²SCAN+rVV10 points that settle a saddle, and its search for lower states, in the DFT code, 4 runs (81 atoms): 150 to 464 s each on one H100.", "RPBE relaxation of a bulk metal in the DFT code (1 atoms): 9 s on 8 vCPUs (AMD EPYC).", "RPBE relaxation of a clean slab, 2 runs (80 atoms): 24 to 44 s each on one H100.", "RPBE single point of a clean slab, with the search for lower states, in the DFT code (80 atoms): 39 s on one H100.", "RPBE states of a free atom in the DFT code (1 atoms): 17 s on 8 vCPUs (AMD EPYC).", "RPBE points that settle a minimum, and its search for lower states, in the DFT code, 3 runs (81 atoms): 53 to 139 s each on one H100.", "RPBE points that settle a saddle, and its search for lower states, in the DFT code, 4 runs (81 atoms): 69 to 96 s each on one H100."]}